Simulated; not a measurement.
{"formula": "Zr2Si2SeS", "space_group": "P4mm", "property": "band gap", "method": {"name": "HSE06, without phonons or spin–orbit coupling", "program": "dft", "known_error": "In our tests HSE06 closed several narrow gaps, of up to 0.3 eV, and an optical one of 0.75 eV. A zero can also be false where the real crystal has a lower symmetry."}, "notes": ["The calculation keeps the crystal's symmetry, so it could miss a gap that needs orbitals or charges to order, or atoms to pair."], "values": {"band_gap_eV": 0.0}, "structure": {"cell": {"a": 3.578, "c": 8.404}, "sites": [["Zr", "1a", 0, 0, 0], ["Zr", "1b", 0.5, 0.5, 0.4836], ["Si", "2c", 0.5, 0, 0.7408], ["Se", "1a", 0, 0, 0.3591], ["S", "1b", 0.5, 0.5, 0.106]], "relaxed_in": "r²SCAN", "starting_structure": "a calculated one from the Open Quantum Materials Database"}, "ground_state": {"method": "r²SCAN", "program": "dft", "energy_above_hull_meV_per_atom": 10, "band_gap_eV": 0.0, "magnetic_order": "none"}, "notes_on_the_results": {"notes": ["The valence and conduction bands overlap, by at least 0.24 eV."]}, "run_times": {"this_property": ["HSE06 single point with band energies (6 atoms, 128 k-points, bands at 10 k-points): 18 s on 16 vCPUs (AMD EPYC)."]}}